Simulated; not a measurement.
{"formula": "Mg2In8Bi", "space_group": "P4/mmm", "property": "orbital make-up of the electronic states", "method": {"name": "r²SCAN, with Löwdin's projections of the states", "program": "our DFT code", "known_error": "In our tests on 61 crystals, our DFT code and VASP agreed within 0.05 eV on a centre and 1 point on a share nine times in ten, but another choice of orbitals often changes a share by 10 to 60% of itself, and typically moves a centre by 0.1 eV, or by 0.3 for an early metal's d and 0.7 for a metal's p."}, "notes": ["Our DFT code projects the states on free atoms' orbitals, made orthogonal by Löwdin's method, and our own script averages over energy, so counts and shares are approximate.", "A shell's centre is the mean energy of the middle 80% of its filled states, over all its element's atoms, and its marks are the means around their 10% and 90% points. Its count includes its share of the bonds, so a formally empty shell has one too.", "Energies are from the Fermi level, and states are counted down to −17 eV. A shell may have gaps between its marks, so its centre is a mean and needn't be a level. Weight in a distant band can pull a mark far out, and the centre too.", "Densities of states are of both spins, and are converged to about 5%, except beside narrow peaks and in dips. Those at the Fermi level are averaged over about 0.1 eV, so beside a steep edge they take in its tail.", "The rest of the states lies in shells that aren't named, such as most elements' outer s, or in no orbital, as between the atoms. Most metals' empty p shells aren't projected on, so their neighbours' counts and shares take in part of that weight.", "These states are calculated without spin–orbit coupling, which would split Bi 6p and In 5p."], "values": {"filled_shells": {"In 5s": {"electrons_per_atom": 1.3, "centre_eV": -4.92, "lower_mark_eV": -8.5, "upper_mark_eV": -1.0}, "In 5p": {"electrons_per_atom": 2.0, "centre_eV": -3.42, "lower_mark_eV": null, "upper_mark_eV": -0.6}, "Bi 6s": {"electrons_per_atom": 1.8, "centre_eV": -10.67, "lower_mark_eV": -11.7, "upper_mark_eV": -4.1}, "Bi 6p": {"electrons_per_atom": 3.0, "centre_eV": -2.78, "lower_mark_eV": -6.2, "upper_mark_eV": -0.6}}, "states_at_the_fermi_level_per_eV_per_atom": 0.41, "mean_states_per_eV_per_atom_in_ranges_from_the_fermi_level": {"−1.5 to 0 eV": 0.42, "−0.3 to 0 eV": 0.44, "0 to 0.3 eV": 0.4, "0 to 1.5 eV": 0.45}, "shares_at_the_fermi_level_percent": {"In 5p": 53, "In 5s": 24, "Bi 6p": 11, "Bi 6s": 1, "the rest": 11}, "states_at_the_fermi_level_per_eV_per_atom_of_its_element": {"In 5s": 0.14, "In 5p": 0.3, "Bi 6s": 0.051, "Bi 6p": 0.49}}, "structure": {"cell": {"a": 4.588, "c": 13.797}, "sites": [["Mg", "2g", 0, 0, 0.3375], ["In", "2e", 0, 0.5, 0.5], ["In", "2h", 0.5, 0.5, 0.332], ["In", "4i", 0, 0.5, 0.1681], ["Bi", "1a", 0, 0, 0]], "relaxed_in": "r²SCAN", "starting_structure": "a calculated one from the Alexandria database"}, "ground_state": {"method": "r²SCAN", "program": "our DFT code", "energy_above_hull_meV_per_atom": 76, "magnetic_order": "none"}, "notes_on_the_results": {"notes": ["Part of In 5p lies far down, among the s bands, which pull its lower mark down to −8.0 eV, so that isn't given as a value.", "Within 1.5 eV of the Fermi level the density of states, per eV and atom and averaged over about 0.1 eV, is highest (0.49) at +1.45 eV. Within 1.5 eV of the Fermi level it is lowest (0.38) at −0.50 eV."]}, "run_times": {"this_property": ["Our DFT code, r²SCAN single point with density of states (11 atoms, 192 k-points, 980-point k-mesh for the density of states): 21 s on 16 vCPUs (AMD EPYC)."]}}